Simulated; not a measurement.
{"formula": "TaNbO2N2", "space_group": "C2/m", "property": "dielectric response", "method": {"name": "r²SCAN perturbation theory, at 0 K", "program": "dft", "known_error": "In our tests against measurements, in r²SCAN, electronic permittivities over 5, in transition metals' compounds, were typically 16% too high (12 crystals), and static ones from 20 to 40 were 16% off (20, mostly measured at room temperature)."}, "notes": ["The indices and the reflectance, at normal incidence, hold well below the gap and above the vibrations, and the polarisability is by Clausius and Mossotti's relation. A single permittivity is a mean over directions, and the single index and the reflectance follow from the mean electronic permittivity. The principal indices are listed lowest first, and the birefringence is their spread.", "Tensors have x along a and y in the plane of a and b, and a Born tensor is that of the atom at its site's listed position, with a row for each direction of the field. An element's sites are numbered in the structure's order.", "The listed frequencies are harmonic, at Γ and transverse, with each degenerate set given once. Stability away from Γ wasn't calculated.", "The values leave out spin–orbit coupling.", "The remaining notes are on the crystal's structure and ground state.", "The gap in r²SCAN is typically 20 to 30% too narrow, by our tests."], "caution": "Some of these results are doubtful; see the notes after them.", "values": {"static_permittivity": 39.1, "electronic_permittivity": 7.26, "ionic_permittivity": 31.8, "refractive_index": 2.69, "principal_refractive_indices": [2.565, 2.682, 2.828], "birefringence": 0.263, "reflectance_below_the_gap": 0.21, "electronic_polarisability_Å3_per_formula_unit": 13.1, "static_permittivity_tensor": [[32.8, 0, -8.1], [0, 38.6, 0], [-8.1, 0, 45.8]], "electronic_permittivity_tensor": [[7.96, 0, -0.25], [0, 7.19, 0], [-0.25, 0, 6.63]], "born_charges_e": [{"site": "Ta", "mean": 7.76, "tensor": [[7.85, 0, -0.11], [0, 7.65, 0], [-0.01, 0, 7.78]]}, {"site": "Nb", "mean": 6.91, "tensor": [[6.78, 0, -0.47], [0, 6.84, 0], [-0.71, 0, 7.1]]}, {"site": "O1", "mean": -3.5, "tensor": [[-1.08, 0, 0.49], [0, -1.31, 0], [0.36, 0, -8.12]]}, {"site": "O2", "mean": -3.38, "tensor": [[-2.5, 0, 0.18], [0, -6.27, 0], [0.25, 0, -1.37]]}, {"site": "N1", "mean": -3.86, "tensor": [[-7.65, 0, 0.29], [0, -1.04, 0], [-0.04, 0, -2.89]]}, {"site": "N2", "mean": -3.92, "tensor": [[-3.4, 0, -0.38], [0, -5.87, 0], [0.15, 0, -2.5]]}], "infrared_active_frequencies_cm-1": [111, 196, 221, 221, 246, 253, 296, 303, 378, 421, 479, 556, 626, 792, 875], "permittivity_that_each_adds": [1.53, 2.85, 4.38, 8.29, 0.58, 3.27, 0.91, 0.61, 2.05, 0.94, 3.96, 1.2, 0.02, 0.6, 0.64], "other_optical_frequencies_cm-1": [69, 96, 119, 140, 156, 228, 257, 276, 276, 308, 324, 473, 532, 545, 564, 674, 691, 953], "highest_polar_longitudinal_frequency_cm-1": 1025}, "structure": {"cell": {"a": 13.086, "b": 3.855, "c": 6.746, "beta": 107.77}, "sites": [["Ta", "4i", 0.1046, 0, 0.211], ["Nb", "4i", 0.1857, 0, 0.8065], ["O", "4i", 0.1411, 0, 0.5068], ["O", "4i", 0.3681, 0, 0.7905], ["N", "4i", 0.0539, 0, 0.8625], ["N", "4i", 0.2575, 0, 0.148]], "relaxed_in": "r²SCAN", "starting_structure": "a calculated one, made by putting other elements into a structure from the Materials Project or the Crystallography Open Database and relaxing it with the learned potential PET-OMat"}, "ground_state": {"method": "r²SCAN", "program": "dft", "energy_above_hull_meV_per_atom": 41, "magnetic_order": "none"}, "notes_on_the_results": {"notes": ["The k-mesh may be coarse for the vibrations. It wasn't refined further, since a small error in their forces would change the static permittivity by under 4%.", "Of the 31.8 that the ions add to the mean permittivity, 8.29 comes from the vibration at 221 cm⁻¹ (kinetic energy 66% O, 19% N and 14% Ta), 4.38 from that at 221 cm⁻¹ (85% O and 13% Nb) and 3.96 from that at 479 cm⁻¹ (56% N and 38% O). The lowest vibration that adds 0.1 or more is at 111 cm⁻¹ (49% Nb and 43% Ta), and adds 1.53. The polar vibrations' mean frequency, weighted by what each adds and taken over inverse squares, is 235 cm⁻¹.", "The lowest optical vibration's kinetic energy is 94% Ta, and the highest one's 78% N and 20% O.", "The structure's symmetry forbids piezoelectricity."]}, "run_times": {"this_property": ["r²SCAN DFPT Γ-point phonons, permittivity and Born charges with their ground state (12 atoms, 96 k-points, further k-points of its own for the field's response): 54 s on 4 vCPUs (AMD EPYC 9R45)."]}}